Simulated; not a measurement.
{"formula": "Ag2CuVTe4", "space_group": "P-42m", "property": "Seebeck coefficient against doping and temperature", "of": {"carriers": "holes"}, "method": {"name": "Boltzmann equation at a constant relaxation time, on HSE06's bands with spin–orbit coupling, as our own script fitted them to its levels and r²SCAN's", "program": "The DFT code and BoltzTraP2 26.3.1", "known_error": "In our tests on 16 doped crystals with gaps under 1 eV in r²SCAN, it missed 66 measured coefficients by 20 μV/K in the median, and nine in ten by under 70."}, "notes": ["BoltzTraP2 interpolated the bands from 360 k-points that symmetry leaves distinct, and misses further points near the edges by about 4 meV.", "Each mass is that of one parabolic band with as many holes and the same conductivity or Seebeck coefficient. Those are of the holes alone, and count the undoped crystal's own among them.", "The values without an axis are for grains of all orientations side by side.", "While one sign of carrier conducts, the coefficient depends on how the relaxation time changes with energy, and not on its length. The second set of values has scattering in proportion to the density of states, which in doped crystals missed measurements by more, nearly always falling short, and sometimes had the wrong sign.", "Doping only moves the Fermi level in the static crystal's bands, which is crude at 10²¹ per cm³. Phonon drag and polarons are left out, and whether the crystal can be so doped or so heated isn't calculated.", "The remaining notes are on the crystal's structure and ground state.", "r²SCAN+rVV10 puts Cu's and Ag's filled d levels too high, so such a compound's gap is typically 0.6 to 1.1 eV too narrow, and can close."], "caution": "Some of these results are doubtful; see the notes after them.", "structure": {"cell": {"a": 6.275, "c": 5.911}, "sites": [["Ag", "2e", 0.5, 0, 0], ["Cu", "1b", 0.5, 0.5, 0.5], ["V", "1d", 0.5, 0.5, 0], ["Te", "4n", 0.2643, 0.2643, 0.2625]], "relaxed_in": "r²SCAN+rVV10", "starting_structure": "a calculated one, made by putting other elements into a structure from the Materials Project or the Crystallography Open Database and relaxing it with the learned potential PET-OMat"}, "values": {"seebeck_coefficient_microvolt_per_K": null}, "ground_state": {"method": "r²SCAN+rVV10", "program": "dft", "energy_above_hull_meV_per_atom": 63, "magnetic_order": "none"}, "notes_on_the_results": {"notes": ["The fit to HSE06's levels misses by more than our check allows. So the figures are only a guide, and aren't counted as this crystal's values.", "The bands are r²SCAN's, corrected by a fit to HSE06's own levels at 62 k-points. Near the edges the fit misses a point that is left out of it by about 47 meV, on average.", "The bands have a gap of 1.05 eV, against a gap of 0.57 eV in r²SCAN with spin–orbit coupling.", "Within 0.3 eV of their top, the valence bands have maxima at A (one valley) and at A (one valley, 0.09 eV lower). Near the conduction band's bottom the fit misses one of HSE06's own levels by 151 meV. Valleys with a barrier of under 15 meV between them count as one.", "The undoped crystal's own electrons and holes change the coefficient by 10 μV/K or more up to 10¹⁸ per cm³ at 900 K, and the second set's often at heavier doping and lower temperature too. Those values hang on the gap, and on giving electrons and holes the same relaxation time.", "The undoped values hang on the gap, and the coefficient above all on the assumption that electrons and holes have the same relaxation time. At 600 K they hold only for a perfect crystal, since a real one's defects can outnumber so few carriers. At 600 K the coefficient can be tens of μV/K off, since the sums count no state over 18 kT from the Fermi level. At 300 K the gap is too wide for the sums to give them.", "The highest power factor is sought among the dopings of 10¹⁷ to 10²¹ per cm³ that give the coefficient the carriers' own sign, and leave the Fermi level within 0.5 eV of the gap. At 300 K its coefficient is under 100 μV/K in size, so the carriers' own conduction of heat would leave a poor thermoelectric.", "The remaining notes are on the crystal's structure and ground state.", "The crystal's relaxation began in space group Cmm2 with 8 atoms in the primitive cell, and ended within 0.03 Å of the higher symmetry of space group P-42m."]}, "run_times": {"this_property": ["r²SCAN single point, 2 runs (8 atoms): 11 s (36 k-points) and 19 s (180 k-points) on 4 vCPUs (AMD EPYC).", "r²SCAN single point with band energies (8 atoms, 96 k-points, bands at 110 k-points): 19 s on 16 vCPUs (AMD EPYC).", "r²SCAN single point with band energies, 2 runs (8 atoms, 96 k-points): 13 s (bands at 12 k-points) and 27 s (bands at 44 k-points) on 4 vCPUs (AMD EPYC).", "r²SCAN+SOC single point with band energies, 9 runs (8 atoms, 96 k-points): from 13 s (bands at 4 k-points) to 85 s (bands at 92 k-points) on 16 vCPUs, summing to 6.9 min.", "Gaussian-process model of a hybrid's correction to the bands, 5 runs: 2 to 5 s each on 4 vCPUs (AMD EPYC), summing to 17 s.", "HSE06+SOC single point with band energies, 5 runs (8 atoms, 3×3×3 k-mesh, light settings): from 2.1 min (bands at 9 k-points) to 8.4 min (bands at 12 k-points) on 16 vCPUs, summing to 28 min.", "BoltzTraP2, band interpolation and Boltzmann transport (8 atoms, 16 bands, 360 irreducible k-points): 20 s on 4 vCPUs (AMD EPYC).", "BoltzTraP2, band interpolation and search for valleys (8 atoms, 16 bands, 360 irreducible k-points): 15 s on 4 vCPUs (AMD EPYC).", "Together these used 9.5 vCPU-hours."]}}